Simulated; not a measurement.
{"conductor": "Ir (fcc)", "boundary": "Σ13 (510)[001] symmetric tilt boundary", "disorientation_deg": 22.6, "series": ["The resistance of grain boundaries in Ir (fcc): symmetric tilt about [001]", "The resistance of the Σ13 (510)[001] symmetric tilt boundary in cubic conductors"], "method": "Landauer transmission at zero bias between two semi-infinite perfect crystals, from plane-wave PAW DFT in our DFT code, in r²SCAN, PBEsol, LAK (the meta-GGA of Lebeda, Aschebrock and Kümmel) and PBEsol+SOC (with spin–orbit coupling), all on one structure. The junction's potential comes from a slab of 128 atoms, with about 15 Å or more of each crystal, k-points that span 38 Å or more, a Gaussian smearing of 0.1 eV and no search for lower electronic states. In r²SCAN, PBEsol and LAK the program then solved that slab again with Fermi–Dirac occupations at 300 K, on k-points that it chose for an error of 1% in the resistance (168 inequivalent ones in r²SCAN, where the table of runs counts the first run's). Each crystal's potential comes from a bulk run of its own. The plane waves fade out smoothly around 570 eV in r²SCAN, 330 eV in PBEsol, 570 eV in LAK and 330 eV in PBEsol+SOC. The conductance per area, G, is averaged over the electrons' energies at 300 K, with the atoms at rest, and is summed over 245 inequivalent k-points in r²SCAN, which the program refined. With G₁ and G₂ the perfect crystals' ballistic conductances, the specific resistance is 1/G − (1/G₁ + 1/G₂)/2, a formula that takes the arriving electrons' directions to be randomised. 1 fΩ m² is 10⁻¹⁵ Ω m². In PBEsol+SOC we left out the program's second self-consistent run, at 300 K and on refined k-points.", "structure_found_by": "The clean boundary is flat, ordered and at 0 K. 715 trials on interatomic potentials, ranked by the learned potential PET-MAD, proposed its forms. r²SCAN relaxed the best in a periodic bicrystal, whose boundaries are about 12 Å apart, and this is the lowest that ended soundly, or the simplest that ties with it. It was then set between two perfect crystals at r²SCAN's lattice, which were held at the offset of that bicrystal's grains, and r²SCAN relaxed the 18 Å between them again, in a slab with about 7 Å or more of each.", "tests": "On 15 ordered grain boundaries in 11 conductors, 25 Å of each crystal in the slab changed the resistance by at most 0.5%. Relaxing a region about 10 Å thicker around each of those boundaries changed its resistance by at most 2%. As a second code, SIESTA with TBtrans repeated 200 of our smaller ordered boundaries in PBEsol, on the same structures and by the same formula. Of those, 95 had a guest, and 183 were drawn at random. It gave no result on 2 more. Our DFT code's whole resistance differed from SIESTA's by a median 1.3%, and by at most 20%.", "lab_check": "This method missed its lab check. As a share of what measured polycrystals show for each boundary crossed, which is itself uncertain by up to twofold, the median resistance of clean coincidence boundaries was about 90% in Al, 20% in Cu and 20% in Ni. Against less certain measurements it was about 50% in Au and 80% in Mo. Aluminium's coherent twin resisted 9 times as much as in its one measurement, in each of two programs. Earlier studies by this method missed too, as real boundaries in bulk metals resisted more than the calculated ones.", "doubts": ["Some of these results are doubtful; see the notes after them."], "results": {"r²SCAN": {"specific_resistance_fOhm_m2": 0.552, "conductance_per_fOhm_m2": 0.9571, "perfect_crystal's_ballistic_conductance_per_fOhm_m2": 2.03, "percent_of_channels_reflected": 52.9, "program's_estimate_of_the_k_sum's_error_in_the_conductance_percent": 0.8}, "PBEsol": {"specific_resistance_fOhm_m2": 0.542, "conductance_per_fOhm_m2": 0.9703, "perfect_crystal's_ballistic_conductance_per_fOhm_m2": 2.05, "percent_of_channels_reflected": 52.6, "program's_estimate_of_the_k_sum's_error_in_the_conductance_percent": 0.8}, "LAK": {"specific_resistance_fOhm_m2": 0.581, "conductance_per_fOhm_m2": 0.9246, "perfect_crystal's_ballistic_conductance_per_fOhm_m2": 2.0, "percent_of_channels_reflected": 53.8, "program's_estimate_of_the_k_sum's_error_in_the_conductance_percent": 0.8}, "PBEsol+SOC": {"specific_resistance_fOhm_m2": 0.581, "conductance_per_fOhm_m2": 0.9114, "perfect_crystal's_ballistic_conductance_per_fOhm_m2": 1.94, "percent_of_channels_reflected": 52.9, "program's_estimate_of_the_k_sum's_error_in_the_conductance_percent": 0.8}}, "range_across_methods_as_percent_of_their_mean": 6.9, "resistivity_that_one_such_boundary_across_a_line_every_10_nm_would_add_uOhm_cm": {"r²SCAN": 5.52, "PBEsol": 5.42, "LAK": 5.81, "PBEsol+SOC": 5.81}, "copper_calculated_likewise": {"boundary": "Σ13 (510)[001] symmetric tilt boundary", "specific_resistance_fOhm_m2": {"r²SCAN": 0.111, "PBEsol": 0.111, "LAK": 0.115}, "this_boundary's_over_that": {"r²SCAN": 5.0, "PBEsol": 4.9, "LAK": 5.1}}, "the_boundary": {"about": "In r²SCAN, for the clean boundary in the periodic bicrystal. A bond joins atoms within 3.28 Å. An atom is disturbed if its neighbours lie, as a root mean square, over a tenth of the shortest bond from their places in either grain.", "lattice_constants_A": [3.845, 3.845, 3.845], "energy_J_m2": 1.893, "excess_volume_A3_per_A2": 0.39, "repeat's_area_A2": 37.7, "the_boundary's_plane_is": "no mirror or glide plane", "disturbed_atoms_per_nm2": 31.8, "net_bonds_missing_per_nm2": 23.9, "shortest_distances_A": {"bicrystal": {"Ir–Ir": 2.33}, "bulk": {"Ir–Ir": 2.72}}}, "its_electrons": {"method": "r²SCAN", "percent_reflected_at_0.15_eV_below_the_Fermi_level_at_it_and_0.15_eV_above": [53, 53, 52], "least_and_most_Bader_charge_e": {"between_the_crystals": {"Ir": [-0.05, 0.04]}, "in_the_lower_crystal": {"Ir": 0.0}}}, "structure": {"repeat_in_the_plane_A": [[3.845, 0.0, 0.0], [0.0, 9.8028, 0.0]], "lower_crystal": {"fills_the_heights_below_A": 3.25, "vectors_A": [[-3.845, 0.0, 0.0], [0.0, -9.8028, 0.0], [1.9225, -1.8852, 0.377]], "atoms_A": [["Ir", 1.922, 4.93, 6.078]]}, "atoms_between_A": [["Ir", 0.0, 8.327, 3.44], ["Ir", 1.922, 6.436, 3.818], ["Ir", 0.0, 4.552, 4.194], ["Ir", 1.922, 2.673, 4.563], ["Ir", 0.0, 0.782, 4.945], ["Ir", 1.922, 8.692, 5.33], ["Ir", 0.0, 6.81, 5.688], ["Ir", 1.922, 4.925, 6.097], ["Ir", 0.0, 3.045, 6.466], ["Ir", 1.922, 1.17, 6.799], ["Ir", 0.0, 9.074, 7.213], ["Ir", 1.922, 7.18, 7.585], ["Ir", 0.0, 5.313, 7.981], ["Ir", 1.922, 3.438, 8.363], ["Ir", 0.0, 1.554, 8.7], ["Ir", 1.922, 9.501, 9.064], ["Ir", 0.0, 7.553, 9.454], ["Ir", 1.922, 5.663, 9.933], ["Ir", 0.0, 3.837, 10.276], ["Ir", 1.922, 1.904, 10.558], ["Ir", 0.0, 9.789, 10.949], ["Ir", 1.922, 7.959, 11.137], ["Ir", 0.0, 6.059, 11.902], ["Ir", 0.0, 2.213, 12.312], ["Ir", 1.922, 4.074, 12.341], ["Ir", 1.922, 7.79, 13.464], ["Ir", 0.0, 9.717, 13.645], ["Ir", 1.922, 1.843, 14.032], ["Ir", 0.0, 3.831, 14.322], ["Ir", 1.922, 5.602, 14.765], ["Ir", 0.0, 7.502, 15.168], ["Ir", 1.922, 9.423, 15.513], ["Ir", 0.0, 1.493, 15.897], ["Ir", 1.922, 3.36, 16.247], ["Ir", 0.0, 5.254, 16.63], ["Ir", 1.922, 7.13, 17.035], ["Ir", 0.0, 9.03, 17.391], ["Ir", 1.922, 1.102, 17.802], ["Ir", 0.0, 2.979, 18.144], ["Ir", 1.922, 4.864, 18.5], ["Ir", 0.0, 6.758, 18.92], ["Ir", 1.922, 8.635, 19.292], ["Ir", 0.0, 0.715, 19.649], ["Ir", 1.922, 2.614, 20.04], ["Ir", 0.0, 4.491, 20.415], ["Ir", 1.922, 6.373, 20.789], ["Ir", 0.0, 8.263, 21.169], ["Ir", 1.922, 0.355, 21.542]], "upper_crystal": {"fills_the_heights_above_A": 21.734, "vectors_A": [[3.845, 0.0, 0.0], [0.0, 9.8028, 0.0], [-1.9225, 1.8852, 0.377]], "atoms_A": [["Ir", 1.922, 4.872, 18.529]]}}, "notes_on_the_results": {"doubts": ["In the transmission's longer slab r²SCAN leaves a force of 0.12 eV/Å on a relaxed atom."]}, "run_times": ["r²SCAN relaxation between two leads, in our DFT code (86 atoms): 24 s on one H200.", "r²SCAN transmission in our DFT code (128 atoms): 474 s on one H200.", "PBEsol transmission in our DFT code (128 atoms): 244 s on one H200.", "LAK transmission in our DFT code (128 atoms): 488 s on one H200.", "transmission in our DFT code, with no result as it passed its time limit: 7,204 s on one H200.", "PBEsol+SOC transmission in our DFT code, in which at least one calculation stopped for want of memory (128 atoms): 1,005 s on 32 vCPUs (AMD EPYC).", "PBEsol+SOC transmission in our DFT code (128 atoms): 299 s on one H200."]}